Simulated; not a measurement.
{"formula": "SrBiGaO5", "space_group": "C2/c", "property": "effective masses", "method": {"name": "r²SCAN without spin–orbit coupling or phonons, as the bare bands' conductivity masses, averaged over each edge's carriers at 300 K", "program": "The DFT code and BoltzTraP2 26.3.1", "known_error": "We have no test on bands as narrow as its holes', whose masses depend strongly on the functional, and whose real carriers often hop as small polarons, while in our tests the electrons' masses of 12 semiconductors were 8% off HSE06's."}, "notes": ["A carrier's mass is the harmonic mean over directions.", "The distance to the next band is the least at one k-point, among the states within 0.1 eV of the edge.", "Spin–orbit coupling on its heavy atoms can change the masses markedly.", "Coordinates of k are in the reciprocal axes of the conventional cell.", "The remaining notes are on the crystal's structure and ground state.", "The gap in r²SCAN is typically 20 to 30% too narrow, by our tests."], "caution": "Some of these results are doubtful; see the notes after them.", "structure": {"cell": {"a": 7.015, "b": 9.51, "c": 7.6, "beta": 114.2}, "sites": [["Sr", "4e", 0, 0.3388, 0.25], ["Bi", "4a", 0, 0, 0], ["Ga", "4e", 0, 0.6887, 0.25], ["O", "4e", 0, 0.083, 0.25], ["O", "8f", 0.1067, 0.2041, 0.6089], ["O", "8f", 0.1869, 0.4383, 0.9207]], "relaxed_in": "r²SCAN", "starting_structure": "a calculated one from the Alexandria database"}, "values": {"electron_mass_mₑ": 0.4, "electron_masses_by_direction_mₑ": {"along b": 0.38, "at 10° from the normal to the bc plane": 0.39, "at 10° from c": 0.43}, "electron_density_of_states_mass_mₑ": 0.38, "effective_density_of_conduction_states_at_300_K_per_cm3": 6e+18, "conduction_bottom_at": "Γ", "distance_to_the_next_conduction_band_eV": 2.12, "hole_mass_mₑ": 3.6, "hole_masses_by_direction_mₑ": {"at 2° from [10−1]": 2.0, "at 3° from [101]": 4.4, "along b": 8.9}, "hole_density_of_states_mass_mₑ": 7.9, "effective_density_of_valence_states_at_300_K_per_cm3": 5.5e+20, "valence_top_at": "Γ", "distance_to_the_next_valence_band_eV": 0.1}, "ground_state": {"method": "r²SCAN", "program": "dft", "energy_above_hull_meV_per_atom": 10, "magnetic_order": "none"}, "notes_on_the_results": {"notes": ["HSE06 puts the valence top at zone-boundary point k = (0.5, 0.5, 0), so the holes' masses may differ from these."]}, "run_times": {"this_property": ["r²SCAN single point with band energies, 5 runs (16 atoms, 45 k-points): from 8 s (bands at 75 k-points) to 22 s (bands at 320 k-points) on 16 vCPUs (AMD EPYC), summing to 85 s.", "BoltzTraP2, band interpolation and Boltzmann transport (16 atoms, 7 bands, 598 irreducible k-points): 9 s on 4 vCPUs (AMD EPYC).", "Together these used 23 vCPU-minutes."]}}